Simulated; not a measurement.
{"formula": "LuPd5P", "space_group": "P4/mmm", "property": "relaxed structure and formation energy", "method": {"name": "r²SCAN", "program": "dft", "known_error": "On alloys and other crystals with few anions or none in our tests, it missed measured formation enthalpies by 0.05 eV per atom and volumes by 1.5% on average. Its competing phases and elements may have used any of our builds. Put on one zero, their energies agreed within 0.13 meV per atom in nine of ten, but about one magnetic run in fifty ended in another state."}, "notes": ["A learned potential took the relaxation's first steps, and DFT finished it. No distortion of lower symmetry was looked for, except any that an order of spins or orbitals brings, so the crystal may be unstable against one.", "The hull is built from a list of measured and predicted phases of these elements, in the same method. Most of those were relaxed by a learned potential and then loosely by DFT, which in a few left the potential's cell as it was.", "In our tests the cohesive energies of 22 transition metals missed by 0.4 eV per atom on average, and a compound carries its elements' errors in proportion.", "The states at the Fermi level are averaged over about 0.1 eV.", "A label such as Pd1 counts that element's sites, in the structure's order.", "The formation energy is relative to hcp Lu (ferromagnetic in r²SCAN, unlike the real metal; the moments lower that metal by about 25 meV per Lu atom), fcc Pd (ferromagnetic in r²SCAN, unlike the real metal; the moments lower that metal by about 10 meV per Pd atom) and black P (measured enthalpies usually start from red P or else from white P, which lies higher).", "Our list of phases has no other structure of this formula, so none was compared."], "structure": {"cell": {"a": 3.988, "c": 6.991}, "sites": [["Lu", "1a", 0, 0, 0], ["Pd", "1c", 0.5, 0.5, 0], ["Pd", "4i", 0, 0.5, 0.299], ["P", "1d", 0.5, 0.5, 0.5]], "relaxed_in": "r²SCAN", "before_relaxation": {"source": "a calculated one from the Alexandria database", "space_group": "P4/mmm", "cell": {"a": 4.016, "c": 7.029}, "sites": [["Lu", "1a", 0, 0, 0], ["Pd", "1c", 0.5, 0.5, 0], ["Pd", "4i", 0, 0.5, 0.2985], ["P", "1d", 0.5, 0.5, 0.5]]}}, "values": {"formation_energy_eV_per_atom": -0.822, "energy_above_hull_meV_per_atom": 0, "cohesive_energy_eV_per_atom": 4.85, "band_gap_eV": 0.0, "states_at_fermi_level_per_eV_per_atom": 0.26, "unenhanced_sommerfeld_coefficient_mJ_per_K2_per_mol_of_atoms": 0.62, "density_g_per_cm3": 11.02, "volume_Å3_per_atom": 15.88, "magnetic_order": "none", "dimensions_of_bonding": 3, "is_polar": false, "nearest_neighbours_Å": {"Pd–P": 2.44, "Lu–Pd": 2.82}, "neighbours": {"Lu": "12 Pd (4 at 2.82 and 8 at 2.89 Å) [cuboctahedron]", "Pd1": "4 Lu at 2.82 Å and 8 Pd at 2.89 Å [cuboctahedron]", "Pd2": "2 P at 2.44 Å (110° apart), 7 Pd (1 at 2.81, 4 at 2.82 and 2 at 2.89 Å) and 2 Lu at 2.89 Å", "P": "8 Pd at 2.44 Å [PPd₈ cube]"}, "shortest_distances_of_other_pairs_Å": {"Lu–Lu": 3.99}, "lowest_mixture_of_other_formulas": [{"formula": "Lu3Pd20P6", "space_group": "Fm-3m", "share_of_atoms": 0.592, "formation_energy_eV_per_atom": -0.756, "structure_is_from": "the Materials Project"}, {"formula": "LuPd3", "space_group": "Pm-3m", "share_of_atoms": 0.327, "formation_energy_eV_per_atom": -0.918, "structure_is_from": "the Materials Project"}, {"formula": "Pd3P", "space_group": "Pnma", "share_of_atoms": 0.082, "formation_energy_eV_per_atom": -0.509, "structure_is_from": "the Materials Project"}], "energy_above_that_mixture_meV_per_atom": -33}, "notes_on_the_results": {"notes": ["The relaxed crystal is itself among the listed phases, one from Alexandria.", "No lower state came from starting with parallel spins.", "Its electrons could fill whole bands, but these overlap the next by at least 1.63 eV."]}, "run_times": {"relaxation_and_ground_state": ["The learned potential PET-MAD, first guess at the structure, which DFT may not use (7 atoms): 13 s on 4 vCPUs (Intel Xeon).", "r²SCAN single point, 5 runs (7 atoms): from 9 s (294 k-points, light settings) to 21 s (810 k-points) on 4 vCPUs (Intel Xeon), summing to 76 s.", "r²SCAN relaxation (7 atoms, 384 k-points, 5 steps): 23 s on 4 vCPUs (Intel Xeon).", "r²SCAN single point with band energies (7 atoms, 384 k-points, bands at 205 k-points): 22 s on 4 vCPUs (Intel Xeon).", "Together these used 8.9 vCPU-minutes."]}}